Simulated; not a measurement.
{"formula": "TaAuAl", "space_group": "P4/nmm", "property": "Mössbauer parameters", "of": {"nucleus": "197Au"}, "method": {"name": "r²SCAN", "program": "dft", "known_error": "Those of linear gold(I) were 11 to 38% too small, and those of square-planar gold(III) up to 1.9 mm/s off, most of all where the measured one is near zero."}, "notes": ["Spin–orbit coupling is left out, which can move the gradients at and beside Ta and Au. In our tests it moved some heavy elements' by next to nothing, and Bi's in Bi₂Se₃ by over half.", "The line was fitted to shifts from −1.47 to +2.45 mm/s, so one outside that range may be further off."], "structure": {"origin_choice": 2, "cell": {"a": 3.416, "c": 8.777}, "sites": [["Ta", "2c", 0.25, 0.25, 0.0715], ["Au", "2c", 0.25, 0.25, 0.396], ["Al", "2c", 0.25, 0.25, 0.7427]], "relaxed_in": "r²SCAN", "starting_structure": "a calculated one from the Alexandria database"}, "values": {"sites": {"Au": {"isomer_shift_mm_per_s": null, "quadrupole_splitting_mm_per_s": -2.2, "Vzz_1e21_V_per_m2": -20.7, "asymmetry": 0, "Vzz_axis": "along c (towards a neighbouring Ta)"}}}, "ground_state": {"method": "r²SCAN", "program": "dft", "energy_above_hull_meV_per_atom": 86, "magnetic_order": "none"}, "notes_on_the_results": {"notes": ["The parameters are for atoms at rest. Velocities are for the γ ray of 77.3 keV. The splitting has the sign of eQVzz, for the ground level's tabulated quadrupole moment Q of +547 mb (Stone, IAEA, INDC(NDS)-0833, 2021).", "At Au the isomer shift comes out as +3.43 mm/s.", "By Löwdin's projections in the DFT code, Au's d orbitals hold 9.62 electrons, and dxy + dx²−y² − (dxz + dyz)/2 − dz² is +0.02, with z along the axis of Vzz. These counts move charge from anions to cations, so they compare only between sites with like neighbours, and to about 0.03 electron. A positive imbalance makes Vzz more positive, but uneven p orbitals, which aren't counted, often outweigh it.", "The isomer shift is against a source in Pt, from the density at the nucleus by a straight line that is fitted to the measured shifts of 12 sites. It misses those by nearly a fifth of their range, so the shift isn't given as a value."]}, "run_times": {"this_property": ["r²SCAN single point with electric field gradients (6 atoms, 3,888 k-points): 45 s on 4 vCPUs (Intel Xeon).", "r²SCAN single point with electric field gradients on a coarser k-mesh as a check (6 atoms, 1,690 k-points): 49 s on 4 vCPUs (Intel Xeon).", "r²SCAN single point (6 atoms, 800 k-points): 11 s on 4 vCPUs (AMD EPYC).", "Together these used 7.0 vCPU-minutes."]}}